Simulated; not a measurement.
{"material": "amorphous C₅₇H₄₃ at 1.825 g/cm³", "nominal_atomic_percent": {"C": 57.0, "H": 43.0}, "how_its_cells_were_made": "Learned potentials (NEPs) cooled 6 melts of about 144 atoms (starting temperature 4000 K) at 8.8 to 140 K/ps, at the stated density. Of several coolings of each, the amorphous one of lowest energy was annealed by the learned potential PET-MAD. The amorphous ones were 5 from NEP89. VASP, in r²SCAN+rVV10 without spin, then relaxed each glass's atoms at 0 K. Springs hindered gas molecules from forming while it was hot. The density is an input. So fast a quench leaves far more dangling bonds than a real film has, and the composition may really crystallise or unmix.", "remarks": ["Some of these results are doubtful; see the notes after them."], "cell": "Number 1 of 5. One cell's values scatter about the glass's.", "atoms_in_the_cell": {"C": 82, "H": 62}, "structure": {"method": "A learned potential's quench, last relaxed in r²SCAN+rVV10 by our DFT code.", "cubic_cell_side_angstrom": 9.841, "positions_angstrom": {"C": [[4.31, 9.22, 8.3], [7.79, 2.96, 3.7], [9.83, 0.03, 5.09], [3.96, 1.96, 3.24], [4.36, 2.44, 7.26], [9.59, 3.8, 2.26], [6.93, 5.12, 6.45], [9.12, 1.37, 5.13], [2.25, 2.8, 4.51], [7.71, 7.44, 6.93], [5.75, 6.24, 3.19], [8.26, 6.53, 1.28], [3.29, 8.56, 4.13], [6.14, 1.95, 9.61], [7.24, 4.78, 8.8], [4.28, 5.63, 7.02], [7.41, 8.78, 7.17], [2.79, 3.72, 8.51], [6.07, 7.54, 1.31], [4.07, 2.39, 0.89], [1.29, 5.52, 6.98], [4.65, 1.8, 2.04], [9.82, 6.48, 5.12], [5.59, 2.15, 6.59], [2.76, 8.31, 2.91], [9.07, 7.03, 7.24], [3.16, 2.07, 5.32], [6.42, 4.28, 7.64], [7.87, 0.37, 0.8], [8.42, 4.17, 3.04], [0.08, 6.17, 6.4], [9.39, 9.05, 8.48], [5.84, 1.09, 1.96], [2.3, 9.42, 2.03], [8.64, 7.09, 2.45], [0.79, 6.21, 3.97], [6.62, 2.93, 6.97], [6.17, 7.63, 2.81], [4.48, 7.9, 6.19], [5.22, 6.74, 6.71], [8.5, 1.65, 3.79], [3.8, 7.58, 5.01], [0.24, 7.08, 2.82], [0.01, 7.8, 8.11], [1.22, 6.85, 1.7], [4.97, 4.66, 8.06], [6.6, 1.14, 0.83], [5.14, 8.33, 0.63], [2.31, 6.08, 3.71], [9.16, 1.03, 0.3], [8.26, 9.58, 7.88], [1.39, 4.86, 3.69], [3.57, 6.13, 4.62], [3.17, 2.35, 6.67], [6.59, 6.54, 6.65], [5.13, 8.43, 9.1], [2.21, 3.34, 7.16], [4.28, 3.33, 8.42], [7.18, 3.55, 2.48], [2.74, 2.91, 0.92], [7.62, 7.81, 3.29], [2.17, 6.65, 7.39], [1.46, 7.37, 8.5], [2.15, 3.2, 2.11], [0.22, 9.82, 9.55], [6.54, 5.7, 9.54], [6.96, 6.61, 0.72], [4.88, 2.56, 9.6], [1.71, 4.0, 4.84], [5.08, 5.48, 9.34], [2.11, 4.53, 6.17], [5.53, 1.3, 5.33], [4.26, 1.66, 4.61], [4.13, 9.04, 6.95], [2.75, 2.64, 3.2], [3.53, 5.11, 5.83], [8.66, 4.4, 8.88], [1.14, 9.78, 6.05], [1.03, 4.03, 2.52], [4.73, 5.63, 3.79], [1.98, 3.03, 9.53], [2.54, 6.89, 2.44]], "H": [[1.18, 2.97, 7.26], [8.36, 1.32, 5.91], [6.38, 1.51, 4.7], [1.04, 3.56, 9.7], [3.38, 6.52, 1.85], [4.08, 4.24, 5.48], [7.36, 3.07, 1.53], [0.45, 8.08, 3.21], [2.42, 7.28, 6.56], [7.25, 3.24, 4.59], [6.19, 3.96, 2.55], [6.45, 9.17, 6.87], [4.48, 6.38, 9.27], [9.1, 9.09, 5.27], [1.73, 2.03, 9.18], [6.8, 2.09, 8.78], [8.85, 3.84, 9.79], [9.01, 7.15, 4.9], [0.38, 9.72, 4.08], [4.49, 8.95, 1.22], [1.15, 7.63, 0.97], [8.07, 9.84, 1.8], [2.77, 0.5, 2.32], [1.08, 5.9, 1.21], [6.46, 4.78, 5.52], [9.0, 5.96, 0.74], [7.59, 2.83, 6.5], [9.7, 1.49, 1.12], [0.93, 0.44, 7.0], [1.98, 0.44, 5.61], [7.82, 0.83, 3.57], [7.9, 8.86, 3.37], [9.81, 2.18, 5.41], [2.51, 9.23, 0.98], [8.39, 5.08, 3.62], [3.49, 9.75, 6.46], [0.43, 9.11, 0.5], [0.97, 5.02, 7.88], [6.46, 5.57, 2.76], [4.74, 4.54, 3.72], [8.96, 1.83, 9.41], [5.55, 0.23, 5.53], [8.0, 4.96, 6.34], [3.74, 0.17, 8.77], [9.32, 5.26, 8.9], [1.23, 9.59, 2.12], [2.01, 8.25, 8.84], [6.17, 0.54, 2.83], [1.42, 8.75, 6.25], [8.96, 3.77, 8.03], [1.19, 0.37, 9.24], [7.68, 9.31, 0.22], [1.39, 6.67, 9.32], [5.54, 8.41, 3.21], [4.71, 4.93, 0.37], [9.38, 3.07, 1.49], [7.96, 0.75, 8.07], [3.44, 9.6, 4.4], [7.59, 7.46, 4.32], [5.87, 7.83, 8.59], [2.74, 4.79, 8.72], [9.29, 1.59, 3.04]]}}, "density": {"method": "It's an input.", "g_per_cm3": 1.82}, "pressure": {"method": "The static pressure at that density, in r²SCAN+rVV10 by our DFT code.", "known_error": "It was within 1.5 GPa of VASP's in 19 films. It depends on the quench, and isn't a prediction of a deposited film's stress.", "gpa": 8.6}, "thermal_conductivity": {"method": "Calculated by the harmonic theory of Allen and Feldman, in r²SCAN+rVV10 without spin, by our plane-wave PAW DFT code. That relaxed the cell's atoms again at its volume, to 0.003 eV/Å, and found its force constants by perturbation theory, at 500 eV and the k-point (¼, ¼, ¼). They were interpolated to 4×4×4 wavevectors. The long-ranged forces of the Born charges are left out in this cell, and the levels there are smeared by 0.05 eV. A mode's diffusivity sums its couplings to the others by the heat flux, and we gave that sum's delta function a Gaussian's standard deviation of 2.5 meV, which is four spacings of the lower half of the modes. The modes have Bose–Einstein statistics, and the structure is frozen at every temperature. Anharmonicity, the long free paths of sound waves, any electrons' heat and a film's interfaces are left out.", "known_error": "It failed its check, and can read far too low. For 17 films of silicon nitride, silicon and carbon at room temperature, it gave a median 0.7 of the measured value, and 0.4 to 1.0 for eight in ten. It told them apart no better than one constant does. Hydrogenated silicon came out at a third of the measured value, and a bulk diamond-like carbon at under a tenth. Three carbon films read 0.8 to 1.5 at room temperature, and 0.4 to 0.9 at 100 K.", "cautions": ["Some of these results are doubtful; see the notes after them."], "at_300_k_w_per_m_k": 0.937, "along_x_y_and_z_at_300_k_w_per_m_k": [1.02, 0.636, 1.15], "by_temperature_w_per_m_k": {"100 K": 0.377, "150 K": 0.562, "200 K": 0.714, "250 K": 0.837, "300 K": 0.937, "400 K": 1.09, "500 K": 1.19, "600 K": 1.26}, "notes_on_the_results": {"cautions": ["In this cell, some interpolated modes away from Γ are imaginary, and are left out.", "Its response to a field was very uneven, or off by over 10% by the program's estimate, so it was run again without the field."]}}, "notes_on_the_results": {"remarks": ["1 of the 6 melts ended with crystallites or stacked layers, and is left out.", "The cells together hold free molecules, which a real film might lose: 1 CH4."]}, "run_times": ["r²SCAN+rVV10 relaxation, perturbation theory with a field and Allen–Feldman sums in our DFT code (144 atoms): 698 s on 16 vCPUs (AMD EPYC).", "r²SCAN+rVV10 relaxation, perturbation theory and Allen–Feldman sums in our DFT code (144 atoms): 544 s on 16 vCPUs (AMD EPYC)."]}